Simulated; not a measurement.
{"material": "amorphous As₃₅Ge₁₃Se₅₂", "family": "infrared chalcogenide glasses", "design": {"base": "Se", "second": "As", "second_percent": 35, "third": "Ge", "third_percent": 13, "fourth": null, "fourth_percent": 0}, "nominal_atomic_percent": {"As": 35.0, "Ge": 13.0, "Se": 52.0}, "method": "One cell of this glass, which learned potentials quenched from the melt and DFT then relaxed. One cell's values scatter about the glass's. The melts were cooled under a load, which was chosen to bring six trial glasses near their measured densities. So fast a quench leaves more disorder than a real glass has, and the composition may really crystallise or unmix. VASP then calculated the cells in r²SCAN+rVV10 at one k-point, without spin. A cell counts as relaxed if no force is over 0.15 eV/Å. A learned potential proposes how the ions follow a strain or a field, and directions in which it slides are pinned. That can leave one cell's modulus a fifth too high. The moduli are Voigt's averages, an upper bound. Neighbours are counted within 0.4 Å of the sum of their covalent radii but not across four-membered rings, and their means are over the atoms. The mean bond length averages each kind of bond's median. The formation energy is from the elements' crystals and molecules, whose runs had their own cutoff and k-meshes, with no correction. The electrons' responses are plain r²SCAN's. The spectrum is of independent electrons on a finer mesh, with the empty bands raised by HSE06's shift. Tauc's line is fitted where α is 100,000 to 400,000 per cm. The index is at 1550 nm, from that spectrum alone. The index leaves out the defects' absorption, below the Tauc gap or under 0.25 eV in r²SCAN. A nearly gapless cell's index can be a fifth from the others'.", "check_against_measurements": {"summary": "Against measurements on chalcogenide films and glasses, this method's mean error, and its root-mean-square error in a change, were: density 3% low and 4% (32 cases, and 1 with no value); Young's modulus 14% low and 20% (32 cases); index 7% high and 11% (18 cases); dielectric constant κ 4% high and 24% (8 cases, and 2 with no value); Tauc gap 22% low and 29% (27 cases). Over amorphous materials of all sorts, they were 1% high and 2% for 50 bond lengths, and 1% high and 13% for 53 coordination numbers. Between like materials the Tauc gap did no better than predicting no change. There were too few cases to judge dielectric constant κ. No formation energy or thermal conductivity was compared.", "properties": {"density": {"bar": "met", "least_change_taken_as_resolved": "10%"}, "Young's modulus": {"bar": "missed, with an error in a change of 20%, against a bar of 13% and 44% for predicting no change", "least_change_taken_as_resolved": "22%"}, "refractive index": {"bar": "missed, with an error in a change of 11%, against a bar of 3.5% and 22% for predicting no change", "least_change_taken_as_resolved": "13%"}, "mean bond length": {"bar": "missed, with an error in a change of 2.7% among films, against a bar of 2% and 22% for predicting no change", "least_change_taken_as_resolved": "4%"}, "mean coordination number": {"bar": "missed, with an error in a change of 13% (15% among films), against a bar of 10% and 69% for predicting no change", "least_change_taken_as_resolved": "17%"}}, "failed": {"Tauc gap, between like materials": "an error in a change of 29%, against a bar of 9% and 24% for predicting no change"}}, "atoms_in_the_cell": {"As": 34, "Ge": 13, "Se": 51}, "density_g_per_cm3": 4.413, "youngs_modulus_gpa": 17.514, "mean_coordination": 2.612, "mean_bond_length_angstrom": 2.422, "formation_energy_ev_per_atom": -0.075, "static_dielectric_constant": 10.512, "refractive_index": 2.864, "tauc_gap_ev": 1.36, "bulk_modulus_gpa": 15.466, "shear_modulus_gpa": 6.678, "electronic_dielectric_constant": 7.708, "hse06_gap_between_levels_at_gamma_ev": 1.145, "failures": [], "structure_from_the_learned_potential": {"cubic_cell_side_angstrom": 14.147, "positions_angstrom": {"As": [[8.682, 2.417, 8.858], [6.381, 6.339, 9.428], [4.797, 9.393, 3.022], [9.404, 0.1, 9.452], [11.304, 4.767, 1.666], [6.531, 5.361, 4.329], [6.283, 9.423, 12.102], [13.36, 13.529, 1.006], [0.471, 13.474, 11.427], [10.918, 13.729, 0.824], [3.456, 11.473, 11.432], [9.342, 1.984, 6.509], [13.125, 1.228, 2.692], [1.908, 6.148, 12.84], [4.488, 11.926, 2.564], [1.329, 11.521, 12.748], [10.589, 5.416, 12.16], [5.911, 1.597, 7.685], [2.228, 0.448, 14.129], [5.494, 5.748, 11.711], [8.172, 2.675, 3.086], [5.73, 3.376, 3.027], [10.234, 13.86, 7.119], [1.703, 6.487, 4.65], [0.057, 5.369, 7.247], [1.373, 8.942, 4.526], [14.054, 5.068, 3.61], [9.558, 9.997, 8.007], [14.13, 0.834, 13.327], [13.255, 4.26, 0.206], [13.698, 6.59, 13.602], [11.652, 1.104, 9.941], [3.389, 7.87, 1.42], [12.056, 10.069, 12.317]], "Ge": [[6.768, 3.111, 13.992], [3.769, 1.619, 6.37], [2.164, 0.157, 3.443], [6.645, 13.436, 0.123], [7.983, 11.133, 3.176], [13.154, 8.703, 6.868], [10.643, 11.248, 1.027], [9.097, 11.677, 11.669], [3.175, 13.658, 9.089], [7.084, 8.631, 9.918], [6.799, 9.544, 6.241], [1.955, 4.417, 10.155], [4.517, 4.757, 7.402]], "Se": [[8.848, 8.367, 6.26], [12.619, 10.034, 0.509], [5.525, 13.643, 8.77], [13.147, 9.153, 4.494], [10.974, 0.244, 3.178], [6.749, 4.467, 6.585], [0.157, 9.905, 11.428], [3.212, 5.964, 2.857], [10.89, 3.334, 9.279], [6.991, 9.167, 2.228], [5.284, 1.272, 0.225], [4.42, 7.002, 8.149], [4.296, 0.311, 4.477], [3.916, 9.122, 11.695], [11.518, 12.431, 12.034], [4.796, 8.568, 5.298], [12.212, 6.683, 7.704], [2.116, 12.106, 2.477], [7.061, 11.683, 5.281], [11.917, 10.456, 7.886], [1.874, 6.754, 10.501], [2.503, 11.424, 9.207], [6.797, 7.304, 13.071], [13.329, 3.882, 5.589], [5.777, 4.831, 1.122], [12.54, 6.681, 11.533], [2.029, 1.931, 1.838], [8.823, 4.903, 3.78], [7.075, 3.893, 11.769], [4.1, 3.533, 9.433], [10.239, 10.535, 3.278], [0.136, 0.291, 4.632], [9.477, 8.528, 9.902], [11.811, 3.405, 12.69], [10.079, 6.24, 0.22], [7.77, 13.346, 2.252], [4.932, 11.746, 0.213], [2.571, 0.586, 11.193], [1.988, 3.758, 12.426], [7.868, 13.762, 12.321], [12.257, 6.527, 3.009], [1.925, 0.612, 7.432], [1.304, 8.849, 7.182], [1.386, 8.942, 1.712], [8.851, 2.527, 0.782], [6.155, 10.226, 8.423], [12.489, 0.202, 7.883], [0.042, 3.651, 8.978], [8.92, 10.4, 13.804], [3.047, 3.831, 5.792], [7.308, 0.83, 5.884]]}}, "structure_relaxed_by_dft": {"cubic_cell_side_angstrom": 14.144, "positions_angstrom": {"As": [[8.794, 2.509, 8.874], [6.457, 6.327, 9.377], [4.785, 9.352, 2.964], [9.606, 0.23, 9.577], [11.195, 4.734, 1.704], [6.478, 5.408, 4.427], [6.333, 9.417, 12.111], [13.441, 13.799, 0.959], [0.481, 13.373, 11.367], [10.887, 13.704, 0.67], [3.454, 11.401, 11.482], [9.389, 1.996, 6.531], [13.189, 1.459, 2.659], [1.763, 6.184, 12.921], [4.588, 11.873, 2.608], [1.333, 11.448, 12.809], [10.487, 5.435, 12.159], [5.921, 1.575, 7.778], [1.749, 0.147, 0.152], [5.533, 5.754, 11.652], [8.071, 2.699, 3.175], [5.649, 3.475, 3.035], [10.301, 13.886, 7.214], [1.737, 6.48, 4.613], [0.065, 5.368, 7.229], [1.386, 8.938, 4.452], [14.066, 5.061, 3.595], [9.555, 10.003, 7.958], [14.028, 1.018, 13.043], [13.107, 4.181, 0.248], [13.518, 6.58, 13.68], [11.862, 1.288, 9.895], [3.377, 7.795, 1.307], [12.059, 10.056, 12.422]], "Ge": [[6.692, 3.107, 14.02], [3.825, 1.594, 6.398], [2.275, 0.152, 3.494], [6.607, 13.51, 0.153], [7.97, 11.129, 3.134], [13.151, 8.698, 6.816], [10.674, 11.261, 1.08], [9.095, 11.731, 11.686], [3.193, 13.575, 9.07], [7.102, 8.625, 9.908], [6.777, 9.528, 6.21], [1.913, 4.425, 10.189], [4.464, 4.735, 7.438]], "Se": [[8.84, 8.349, 6.235], [12.71, 10.139, 0.594], [5.525, 13.565, 8.801], [13.148, 9.2, 4.455], [11.017, 0.45, 2.995], [6.668, 4.294, 6.609], [0.138, 9.839, 11.493], [3.174, 5.903, 2.768], [10.986, 3.469, 9.182], [7.008, 9.145, 2.188], [5.182, 1.289, 0.302], [4.464, 7.004, 8.152], [4.439, 0.436, 4.413], [3.962, 9.062, 11.776], [11.52, 12.464, 12.115], [4.767, 8.586, 5.252], [12.186, 6.677, 7.61], [2.207, 12.043, 2.698], [7.029, 11.664, 5.238], [11.907, 10.468, 7.815], [1.788, 6.756, 10.549], [2.509, 11.328, 9.244], [6.921, 7.29, 12.989], [13.378, 3.854, 5.575], [5.826, 4.913, 1.104], [12.501, 6.592, 11.531], [2.016, 1.852, 1.772], [8.756, 4.954, 3.827], [7.013, 3.819, 11.773], [4.06, 3.549, 9.5], [10.254, 10.635, 3.345], [0.173, 0.301, 4.54], [9.507, 8.55, 9.878], [11.677, 3.395, 12.673], [9.987, 6.223, 0.241], [7.949, 13.343, 2.16], [4.953, 11.754, 0.229], [2.549, 0.518, 11.111], [1.855, 3.784, 12.464], [7.823, 13.828, 12.345], [12.267, 6.516, 2.974], [1.986, 0.431, 7.315], [1.328, 8.837, 7.064], [1.388, 8.864, 1.585], [8.742, 2.453, 0.879], [6.198, 10.232, 8.41], [12.576, 0.229, 7.87], [0.087, 3.607, 8.91], [9.016, 10.346, 13.815], [2.987, 3.797, 5.837], [7.385, 0.692, 6.077]]}}, "run_times": ["melt and quench on a learned NEP in LAMMPS, and an anneal on PET-MAD-S 1.6, 6 runs (98 to 102 atoms): 989 to 1,809 s each on 4 vCPUs (AMD EPYC).", "r²SCAN+rVV10 relaxation in VASP, 6 runs (98 to 102 atoms): 488 to 1,731 s each on 16 vCPUs (AMD EPYC, Intel Xeon).", "r²SCAN response to a field in VASP, 4 runs (98 to 102 atoms): 1,156 to 3,059 s each on 16 vCPUs (AMD EPYC, Intel Xeon).", "r²SCAN+rVV10 force constants in VASP, 4 runs (98 to 102 atoms): 624 to 737 s each on 16 vCPUs (AMD EPYC).", "r²SCAN+rVV10 elastic constants in VASP, 6 runs (98 to 102 atoms): 666 to 1,171 s each on 16 vCPUs (AMD EPYC, Intel Xeon).", "HSE06 levels in VASP, 4 runs (98 to 102 atoms): 275 to 319 s each on 16 vCPUs (AMD EPYC).", "r²SCAN optical spectrum in VASP, 4 runs (98 to 102 atoms): 355 to 596 s each on 16 vCPUs (AMD EPYC, Intel Xeon)."]}